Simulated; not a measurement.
{"formula": "ZrO2", "space_group": "Fm-3m", "property": "the optical frequencies, with the atoms that move in each", "method": {"name": "lattice dynamics at Γ, starting from the crystal as relaxed in BEEF-vdW", "program": "VASP 6.6.1", "run_in": "BEEF-vdW", "as_run": ["VASP calculated the vibrations at Γ from displacements in BEEF-vdW, for the relaxed crystal."], "in_general": "The harmonic frequencies at the zone centre of the primitive cell are calculated in the ground state's own method and magnetic order, for a metal or an insulator. They leave out the longitudinal shift, anharmonicity and the rest of the zone, so they can't show that a crystal is stable. Against 15 or more crystals' measurements, r²SCAN's and HSE06's highest frequency was typically 2 or 3% off, more if soft. Our DFT code gives the force constants, or VASP the forces on displaced atoms, from which our own scripts take them. The scripts impose the crystal's symmetry and the acoustic sum rule, and find the modes.", "caveats": ["Pure ZrO₂ is cubic only when very hot. Cubic crystals measured at room temperature usually hold Y or Ca, with O vacancies. This is the pure oxide."]}, "notes": ["VASP calculated the vibrations at Γ from displacements in BEEF-vdW, for the relaxed crystal."], "values": {"lowest_optical_vibration_at_Γ_in_cm⁻¹": 211, "highest_vibration_at_Γ_without_the_longitudinal_shift_in_cm⁻¹": 549}, "structure": {"cell": {"a": 5.132}, "sites": [["Zr", "4a", 0, 0, 0], ["O", "8c", 0.25, 0.25, 0.25]], "relaxed_in": "BEEF-vdW", "starting_structure": "a measured one from the Crystallography Open Database"}, "notes_on_the_results": {"notes": ["Optical vibrations at Γ in cm⁻¹, each with the element that has the largest share of its kinetic energy: 211 (×3, 74% O), 549 (×3, 100% O). In a polar crystal these are the transverse frequencies.", "Each element's frequency in cm⁻¹, if one of its atoms moved in every primitive cell, all in step, with the other atoms held, as a root mean square over sites and directions: Zr 108 and O 409. That leaves out the forces between an atom and its own copies, the nearest 3.6 Å away, so an atom that moved alone could be far faster. The root mean square of all the frequencies at Γ, with the three acoustic ones as zero, is 340 cm⁻¹."]}, "run_times": {"this_calculation": ["VASP, BEEF-vdW forces in one displaced cell for Γ phonons, 4 runs (3 atoms, 7×7×7 k-mesh): 19 to 40 s each on 16 vCPUs, summing to 1.8 min."]}}